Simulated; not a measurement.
{"formula": "NdNiGe3", "space_group": "Cmmm", "property": "electric field gradients and quadrupole couplings", "method": {"name": "r²SCAN", "program": "our DFT code", "known_error": "In our tests on 74 crystals, 83 quadrupole couplings of various elements lay typically 10% from the measured ones, and within 25% four times in five, though small ones can be far off."}, "notes": ["The gradients are for atoms at rest. Vzz is the tensor's principal value of largest size. A coupling is the size of eQVzz/h, for the isotope's tabulated quadrupole moment Q (Stone, IAEA, INDC(NDS)-0833, 2021). A site's number counts its element's sites in the structure's order.", "The gradient at Ni is less sure than the known error says. In our repeats of gradients over 0.3 × 10²¹ V/m² that passed our other checks, our DFT code's and VASP's sizes differed by over a quarter at 17 of 48 sites of Ni and 12 of 44 of Ir, against 4% of all others.", "In our tests on five metals of lanthanides with 4f in the core, each relaxed in both codes, our DFT code's and VASP's gradients at atoms other than the lanthanide and Pt differed by up to a quarter, and small ones and their asymmetries by more.", "Any hyperfine field from the 4f moments of Nd is left out.", "The remaining notes are on the crystal's structure and ground state.", "Nd is calculated as trivalent, with its 4f electrons held in the core, so their moment and levels are left out. Its PAW file is pslibrary's, regenerated with an added f projector that was set by agreement with VASP."], "caution": "Some of these results are doubtful; see the notes after them.", "structure": {"cell": {"a": 4.131, "b": 21.706, "c": 4.167}, "sites": [["Nd", "4i", 0, 0.1682, 0], ["Ni", "4j", 0, 0.3917, 0.5], ["Ge", "4i", 0, 0.4433, 0], ["Ge", "4j", 0, 0.0567, 0.5], ["Ge", "4j", 0, 0.2842, 0.5]], "relaxed_in": "r²SCAN", "starting_structure": "a calculated one from the Materials Project"}, "values": {"sites": {"Nd": {"Vzz_1e21_V_per_m2": null}, "Ni": {"Vzz_1e21_V_per_m2": -4.01, "asymmetry": 0.05, "isotope": "61Ni", "quadrupole_coupling_size_MHz": 15.7, "highest_NQR_line_MHz": 7.85}, "Ge1": {"Vzz_1e21_V_per_m2": 11.0, "asymmetry": 0.47, "Vzz_axis": "along a", "isotope": "73Ge", "quadrupole_coupling_size_MHz": 52.3, "highest_NQR_line_MHz": 8.56}, "Ge2": {"Vzz_1e21_V_per_m2": 12.6, "asymmetry": 0.28, "Vzz_axis": "along c", "isotope": "73Ge", "quadrupole_coupling_size_MHz": 59.5, "highest_NQR_line_MHz": 9.85}, "Ge3": {"Vzz_1e21_V_per_m2": 8.58, "asymmetry": 0.17, "Vzz_axis": "along a", "isotope": "73Ge", "quadrupole_coupling_size_MHz": 40.7, "highest_NQR_line_MHz": 6.76}}}, "ground_state": {"method": "r²SCAN", "program": "our DFT code", "energy_above_hull_meV_per_atom": 2, "magnetic_order_without_4f_moments": "none"}, "notes_on_the_results": {"notes": ["In 10²¹ V/m², Vzz comes out as −2.4 (asymmetry 0.35) at Nd. That isn't given as a value, since the 4f electrons are frozen as a round shell, which leaves out their own gradient.", "By Löwdin's projections, Ge1's p orbital along the axis of Vzz holds 0.83 electrons, and the two across it 0.97 each on average; Ge2's p orbital along the axis of Vzz holds 0.81 electrons, and the two across it 0.97 each on average; Ge3's p orbital along the axis of Vzz holds 0.87 electrons, and the two across it 1.06 each on average. These counts move charge from anions to cations, so they compare only between sites with like neighbours, and to about 0.03 electron. In our tests an imbalance of under 0.2 electron followed the gradient poorly.", "At Ni, a coarser mesh of k-points may change the gradient by up to a quarter, or by 0.04 × 10²¹ V/m² where it is small.", "The remaining notes are on the crystal's structure and ground state.", "Learned potentials relaxed some other structures of this formula and put them higher, and DFT didn't calculate them, so one may still be lower."]}, "run_times": {"this_property": ["Our DFT code, r²SCAN single point with electric field gradients, 2 runs (10 atoms): 25 s (1,296 k-points) and 36 s (2,080 k-points) on 16 vCPUs (AMD EPYC).", "Our DFT code, r²SCAN single point (10 atoms, 480 k-points): 52 s on 4 vCPUs (AMD EPYC).", "Together these used 20 vCPU-minutes."]}}